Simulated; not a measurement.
{"formula": "Cs2LiF3", "space_group": "C2/m", "property": "effective masses", "method": {"name": "r²SCAN without spin–orbit coupling or phonons, as the bare bands' conductivity masses, averaged over each edge's carriers at 300 K", "program": "The DFT code and BoltzTraP2 26.3.1", "known_error": "We have no test on bands as narrow as its holes', whose masses depend strongly on the functional, and whose real carriers often hop as small polarons, while in our tests the electrons' masses of 12 semiconductors were 8% off HSE06's."}, "notes": ["A carrier's mass is the harmonic mean over directions.", "The distance to the next band is the least at one k-point, among the states within 0.1 eV of the edge.", "Values are capped at 50 mₑ. A heavier mass is only rough, and the interpolation's noise can make it far too light.", "Coordinates of k are in the reciprocal axes of the conventional cell.", "The remaining notes are on the crystal's structure and ground state.", "The gap of a halide in r²SCAN is typically 25 to 35% too narrow, by our tests."], "values": {"electron_mass_mₑ": 0.48, "electron_masses_by_direction_mₑ": {"at 9° from the normal to the ab plane": 0.5, "across that direction": 0.47}, "electron_density_of_states_mass_mₑ": 0.47, "effective_density_of_conduction_states_at_300_K_per_cm3": 8.1e+18, "conduction_bottom_at": "Γ", "distance_to_the_next_conduction_band_eV": 0.72, "hole_mass_mₑ": 4.7, "hole_masses_by_direction_mₑ": {"along b": 1.8, "at 3° from the normal to the ab plane": 20, "at 3° from a": "over 50"}, "hole_density_of_states_mass_mₑ": 8.9, "effective_density_of_valence_states_at_300_K_per_cm3": 6.7e+20, "valence_top_at": "zone-boundary point k = (1, 0, 0)", "distance_to_the_next_valence_band_eV": 0.01}, "structure": {"cell": {"a": 11.923, "b": 6.101, "c": 8.421, "beta": 126.09}, "sites": [["Cs", "4i", 0.0778, 0, 0.345], ["Cs", "4i", 0.3136, 0, 0.189], ["Li", "4i", 0.3884, 0, 0.8288], ["F", "4g", 0, 0.2731, 0], ["F", "4i", 0.2126, 0, 0.7744], ["F", "4i", 0.3851, 0, 0.6033]], "relaxed_in": "r²SCAN", "starting_structure": "a calculated one from the Alexandria database"}, "ground_state": {"method": "r²SCAN", "program": "dft", "energy_above_hull_meV_per_atom": 10, "magnetic_order": "none"}, "notes_on_the_results": {"notes": ["Holes, whose edge lies at the zone-boundary point k = (1, 0, 0): 1.75 mₑ along b, 19.5 at 3° from the normal to the ab plane and 96 at 3° from a, with a harmonic mean of 4.73. Their density-of-states mass, with all bands and valleys, is 8.93 mₑ. At the edge's own wavevector, the next band lies 0.16 eV lower. Among the states within 0.1 eV of the edge, that vertical distance falls to about 0.01 eV."]}, "run_times": {"this_property": ["r²SCAN single point with band energies, 5 runs (12 atoms, 45 k-points): from 8 s (bands at 69 k-points) to 17 s (bands at 320 k-points) on 16 vCPUs (Intel Xeon), summing to 67 s.", "BoltzTraP2, band interpolation and Boltzmann transport (12 atoms, 13 bands, 583 irreducible k-points): 10 s on 4 vCPUs (AMD EPYC).", "Together these used 19 vCPU-minutes."]}}